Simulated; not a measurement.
{"property": "XPS core-level shifts at a defect", "host": "rhombohedral LaAlO₃", "formula": "LaAlO3", "space_group": "R-3c", "defect": "Mg on a site of Al next to an interstitial H", "symbol": "Mg_Al–H_i(-2)", "charge": -2, "series": ["Core-level shifts of Mg in rhombohedral LaAlO₃", "Core-level shifts of the host's atoms around a guest on a site of Al next to an interstitial H in rhombohedral LaAlO₃"], "method": "Every value is calculated by DFT, and not measured, in the plane-wave PAW program VASP 6.6.1. The cell has 160 sites, on a lattice from r²SCAN in our DFT code, with one mean-value k-point, a cutoff of 410 eV and the PAW files Al_GW, H, La, Mg_GW and O. The start is the lowest state of this charge in an earlier search of many sites, shapes and spins, in r²SCAN and HSE06. Its relaxation is in the meta-GGA r²SCAN, as a closed shell. That state's bonds, charges and core levels are used to choose at most three atoms, within 5.5 Å of the defect. On that structure, r²SCAN, the screened hybrid HSE06 and the GGA PBEsol give each one's binding energy as the difference of two total energies (ΔSCF), without and with a whole core hole. Its electron leaves the cell, the valence electrons relax, and the atoms and the other core electrons are held. The hole has no spin, and there is no spin–orbit coupling. Such an energy holds a constant of the PAW file, so only its shift is given, from a reference in the same supercell. Our own code aligns each cell with the perfect one by its far atoms' core levels, and takes out the potential of a charged defect's images, as Kumagai and Oba's point charges (Phys. Rev. B 89, 195205) in the crystal's calculated static permittivity. Bader charges are from critic2, with the smooth valence density summed in the whole density's basins, so they can differ from all-electron ones. The warm-ups start from neutral atoms' density, which in a charged cell draws a harmless warning from VASP's mixer (BRMIX).", "definitions": "A positive shift is to a higher binding energy. It's that between two peaks of one sample, with one Fermi level, in the limit of few defects. A defect that moves the Fermi level also moves all the peaks together, which isn't counted. A charged defect's own potential is counted, with no screening by free carriers or by a nearby defect of the other sign. The initial-state part is from the Kohn–Sham core level in the ground state, and the screening part is the rest, which is negative where the electrons screen the hole better than at the reference. The final state is the one that an SCF with a closed shell reached, and there are no satellites, widths or intensities. Few atoms lie beside a dilute defect, so a shift doesn't show that its peak could be seen. A small v is a vacancy.", "lab_check": "This method missed its lab check, whose mark was a mean miss of 25%. On 36 shifts of a host's atom with one or two known bonds changed, r²SCAN's mean miss was 0.63 eV, or 56% of the measured shifts' mean size (59% in HSE06 and 52% in PBEsol). Of the 34 that were measured at 0.3 eV or more, it gave 33 the right sign and 1 almost no shift, but it gave the smaller shift of Si–H in silicon the wrong sign. All are lines of O, C, Si, Ge or As, so no metal's line was checked, and none was measured at a lone defect in a bulk crystal. They are of the same bond at a surface, at an interface or in a film, where its strain, screening and charge differ. Our shift was too large in 13 of the 14 where our defect was charged (mostly O–H), and too small in 15 of the 22 where it was neutral. On 6 shifts between two forms of a guest, mostly in heavily doped or implanted samples, r²SCAN's mean miss was 2.55 eV (89%), with every sign right. Most of that miss is from two shifts in SiO₂ between forms of opposite charge, which it made about 2.5 times too large.", "known_error": "In our tests in r²SCAN, a cell about twice as large moved 35 shifts at 16 charged defects by a mean 0.02 eV (1.5% of their mean size) and at most 0.08, and 12 shifts at 6 neutral ones by a mean 0.04 eV (6%) and at most 0.15, at a deep defect in silicon. A cutoff of 600 eV with harder PAW files for the light elements moved 20 shifts by a mean 0.01 eV (0.7%). Like atoms' core levels in the perfect cells differ by up to 0.04 eV, and mostly by under 0.01, so a shift of under 0.1 eV means little. Searching 61 defects again, with three times the random moves, found a lower state at 7 of their 183 stable charges (4%).", "notes": ["H has no core level.", "In our test on one pair of gas molecules, the frozen core of this PAW file for Mg made the Mg 2p shift 13% larger than all-electron ΔSCF's in PySCF.", "In our tests on a few gas molecules, the frozen core of this PAW file for Al put two Al 2p shifts a mean 0.15 eV (12%) off all-electron ΔSCF's in PySCF."], "lines": [{"line": "Mg 2p", "atom": "Mg2", "which": "the defect's own Mg", "neighbours_in_r²SCAN": "6 O at 1.99 to 2.06 Å and 1 H at 2.09 Å", "Bader_charge_in_r²SCAN_e": 1.67, "against": "the line of Mg_Al(-1) in the same crystal", "shift_eV": {"r²SCAN": 0.08, "HSE06": 0.05, "PBEsol": 0.06}, "agreement_between_methods": "The three methods agree that it's within 0.1 eV of zero. They span 0.03 eV.", "parts_in_r²SCAN_eV": {"initial_state": 0.08, "screening": 0.0}, "alignment_and_images_included_in_r²SCAN_eV": -0.1, "reference_sites_in_r²SCAN": [{"neighbours": "6 O at 2.00 Å", "Bader_charge_e": 1.66}]}, {"line": "O 1s", "atom": "O7", "which": "the O whose bonds the defect changes most, or one of several such, which is on or near a site of its own, 2.0 Å from the nearest part of the defect", "neighbours_in_r²SCAN": "1 Al at 1.83 Å, 1 Mg at 2.06 Å and 4 La at 2.30 to 3.13 Å", "Bader_charge_in_r²SCAN_e": -1.47, "against": "the line of O in the perfect crystal", "shift_eV": {"r²SCAN": -1.03, "HSE06": -1.09, "PBEsol": -0.95}, "agreement_between_methods": "The three methods agree on the sign. They span 0.14 eV, or 14% of their mean size.", "parts_in_r²SCAN_eV": {"initial_state": -0.89, "screening": -0.14}, "alignment_and_images_included_in_r²SCAN_eV": -0.25, "reference_sites_in_r²SCAN": [{"neighbours": "2 Al at 1.90 Å and 4 La at 2.52 to 2.85 Å", "Bader_charge_e": -1.55}]}, {"line": "Al 2p", "atom": "Al14", "which": "of the Al at and around the defect, the one with the largest initial-state shift, which is on or near a site of its own, 2.8 Å from the nearest part of the defect", "neighbours_in_r²SCAN": "6 O at 1.83 to 1.93 Å", "Bader_charge_in_r²SCAN_e": 2.51, "against": "the line of Al in the perfect crystal", "shift_eV": {"r²SCAN": -0.37, "HSE06": -0.4, "PBEsol": -0.35}, "agreement_between_methods": "The three methods agree on the sign. They span 0.05 eV, or 13% of their mean size.", "parts_in_r²SCAN_eV": {"initial_state": -0.35, "screening": -0.02}, "alignment_and_images_included_in_r²SCAN_eV": -0.24, "reference_sites_in_r²SCAN": [{"neighbours": "6 O at 1.90 Å", "Bader_charge_e": 2.52}]}], "structure_in_r²SCAN": {"shape": "One H lies between the sites, with 2 La at 2.00 Å, 4 O at 2.03 to 2.35 Å and 1 Mg at 2.09 Å. One Mg lies on a 6-fold site of Al, with 6 O at 1.99 to 2.06 Å and 1 H at 2.09 Å. Those two atoms are 2.09 Å apart.", "largest_force_eV_per_Å": 0.03, "triplet_above_the_closed_shell_at_this_structure_and_k_point_eV": 3.21, "nearest_and_most_shifted_atoms": {"columns": "atom, x, y and z (Å from the defect's middle), Bader charge (e), and initial-state shift (eV; Al 2p, La 3d, Mg 2p and O 1s) from its own site in the perfect crystal, or for one of the defect's own atoms from its reference", "rows": ["H1 0.527 0.298 0.855 -0.48 –", "Mg2 -0.527 -0.298 -0.854 +1.67 +0.08", "O3 0.958 0.320 -2.022 -1.52 -0.60", "O4 -2.048 -0.935 0.256 -1.52 -0.60", "La5 -0.572 -0.348 2.394 +2.04 -0.82", "La6 2.135 1.269 0.167 +2.04 -0.82", "O7 -0.753 1.587 -0.061 -1.47 -0.89", "O8 0.784 -1.572 0.093 -1.47 -0.88", "O9 -0.743 -1.976 -2.028 -1.51 -0.75", "O10 -1.871 0.509 -2.190 -1.51 -0.75", "O11 2.047 -0.408 2.457 -1.55 -0.27", "O12 0.861 2.113 2.303 -1.55 -0.25", "Al13 2.144 -1.925 1.268 +2.51 -0.34", "Al14 -0.596 2.837 1.265 +2.51 -0.35", "Al15 2.110 1.226 3.442 +2.51 -0.08", "O16 3.386 -0.946 0.175 -1.56 -0.26", "La17 -0.582 -3.422 0.158 +2.12 -0.61", "La18 -0.576 2.770 -2.027 +2.12 -0.61"]}, "references": {"Mg_Al(-1)": "One Mg lies on a 6-fold site of Al, with 6 O at 2.00 Å."}, "primitive_cell_Å": ["-2.6844 1.5498 4.3704", "-2.6844 -1.5498 -4.3704", "0.0000 -3.0997 4.3704"], "supercell_matrix": [[-1, 1, -1], [-1, 1, 3], [3, 1, -1]], "nearest_image_Å": 13.1}, "run_times": ["r²SCAN relaxation in VASP, with core levels and a triplet's single point, 2 runs (160 to 161 atoms): 1,519 to 1,585 s each on 16 vCPUs (AMD EPYC).", "r²SCAN relaxation of the perfect cell in VASP, with core levels (160 atoms): 335 s on 16 vCPUs (Intel Xeon).", "r²SCAN single point in VASP, and its Bader charges in critic2, 3 runs (160 to 161 atoms): 338 to 594 s each on 16 vCPUs (AMD EPYC, Intel Xeon).", "r²SCAN single points without a core hole and with each, in VASP, from a semilocal warm-up, 4 runs (160 to 161 atoms): 584 to 3,846 s each on 16 vCPUs (AMD EPYC, Intel Xeon).", "HSE06 single point without a core hole, in VASP, from a semilocal warm-up, 3 runs (160 to 161 atoms): 1,626 to 2,223 s each on 16 vCPUs (AMD EPYC, Intel Xeon).", "HSE06 single point with a core hole, in VASP, from a semilocal warm-up, 6 runs (160 to 161 atoms): 1,308 to 2,746 s each on 16 vCPUs (AMD EPYC, Intel Xeon).", "PBEsol single points without a core hole and with each, in VASP, from a semilocal warm-up, 4 runs (160 to 161 atoms): 439 to 694 s each on 16 vCPUs (AMD EPYC).", "PBEsol single point without a core hole, in VASP, from a semilocal warm-up (160 atoms): 353 s on 16 vCPUs (AMD EPYC)."]}